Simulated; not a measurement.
{"formula": "Cs4NpS4", "space_group": "I-42m", "property": "electric field gradients and quadrupole couplings", "method": {"name": "r²SCAN+rVV10", "program": "dft", "known_error": "In our tests on 74 crystals, none a known magnet or with a U, 83 quadrupole couplings lay typically 10% from the measured ones, but small ones can be far off, and in four salts with nearly degenerate d orbitals Fe's Mössbauer splittings were mostly 1.6 to 3 times too large."}, "notes": ["The gradients are for atoms at rest. Vzz is the tensor's principal value of largest size. A coupling is the size of eQVzz/h, for the isotope's tabulated quadrupole moment Q (Stone, IAEA, INDC(NDS)-0833, 2021).", "Spin–orbit coupling is left out, which can move the gradients at and beside Np. In our tests it moved some heavy elements' by next to nothing, and Bi's in Bi₂Se₃ by over half.", "The gradients are those of the magnetic state, whose order, uneven filling of the orbitals or slight distortion can give a site a gradient or an asymmetry that the structure's symmetry forbids. Where it makes a site's atoms differ, the largest is given. An NQR line leaves out the hyperfine field of that order, which would split it.", "The remaining notes are on the crystal's structure and ground state.", "A partly filled 5f shell has several states in r²SCAN, and a calculation can end in one that is up to 0.1 eV per atom above the lowest, with another gap and another ranking of the magnetic orders.", "The ground state's moments on neptunium are the spins alone, without the orbital moments that spin–orbit coupling brings. The real moments on neptunium, and their order, may be quite different, or they may vanish.", "r²SCAN puts the filled 5f levels of neptunium too high and the empty ones too low, so the real gap may be much wider than r²SCAN's.", "With spin–orbit coupling a gap in r²SCAN+rVV10 is usually too narrow, so it needn't be nearer the real one than the gap without.", "r²SCAN+rVV10 can choose the wrong magnetic order, or give one to a crystal that really has none."], "caution": "Some of these results are doubtful; see the notes after them.", "structure": {"cell": {"a": 7.094, "c": 14.093}, "sites": [["Cs", "8i", 0.1938, 0.1938, 0.3551], ["Np", "2a", 0, 0, 0], ["S", "8i", 0.2041, 0.2041, 0.108]], "relaxed_in": "r²SCAN+rVV10", "starting_structure": "a calculated one from the Alexandria database"}, "values": {"sites": {"Cs": {"Vzz_1e21_V_per_m2": 6.38, "asymmetry": 0.38, "isotope": "133Cs", "quadrupole_coupling_size_MHz": 0.529, "highest_NQR_line_MHz": 0.112}, "Np": {"Vzz_1e21_V_per_m2": null}, "S": {"Vzz_1e21_V_per_m2": -3.44, "asymmetry": 0.1, "Vzz_axis": "towards a neighbouring Np", "isotope": "33S", "quadrupole_coupling_size_MHz": 5.77, "highest_NQR_line_MHz": 2.89}}}, "ground_state": {"method": "r²SCAN+rVV10", "program": "dft", "energy_above_hull_meV_per_atom": 72, "magnetic_order": "antiferromagnetic", "kind_of_order_is_decided_in_this_method": false}, "notes_on_the_results": {"notes": ["In 10²¹ V/m², Vzz comes out as −4.8 (asymmetry 0.93) at Np. That isn't given as a value, since the f shell may be partly filled, and this calculation can't be relied on for which of its orbitals are filled.", "Among the atoms of S, Vzz lies along 4 different directions.", "By Löwdin's projections, S's p orbital along the axis of Vzz holds 1.54 electrons, and the two across it 1.56 each on average. These counts move charge from anions to cations, so they compare only between sites with like neighbours, and to about 0.03 electron. In our tests an imbalance of under 0.2 electron followed the gradient poorly.", "Where the asymmetry is near 1, Vzz's sign and axis say little.", "The remaining notes are on the crystal's structure and ground state.", "The magnetic order is undecided, since the states that were compared may fill their orbitals differently.", "In its magnetic order, a distortion strains the crystal by up to 0.3% and shifts atoms by up to 0.02 Å, which is averaged out in the structure that is given."]}, "run_times": {"this_property": ["r²SCAN+rVV10 single point with electric field gradients (18 atoms, 64 k-points, spin-polarised): 3.1 min on 16 vCPUs (Intel Xeon).", "r²SCAN+rVV10 single point (18 atoms, 64 k-points, spin-polarised): 47 s on 16 vCPUs (AMD EPYC).", "Together these used 62 vCPU-minutes."]}}